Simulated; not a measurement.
{"film": "amorphous In–Ga oxide (In:Ga = 1:5)", "defect": "one added H", "method": "Plane-wave PAW DFT in VASP 6.6.1, with the potentials In_d, Ga_d_GW, Zn, O and H, at 450 eV, in a periodic amorphous cell of about 72 metal atoms, made self-consistent at the one k-point (¼, ¼, ¼). Each run begins with a rough one in PBEsol, which in a charged cell gives a BRMIX warning, as it starts from neutral atoms. Every run is a single point at a structure that r²SCAN relaxed in our DFT code, in a cell that a learned potential had quenched. A defect's structure is a minimum from a search about one site. It needn't be the lowest there, nor its charge the stable one. The cell has one defect for about 100 O, and a uniform background cancels any charge. Its O are matched to the perfect film's by the least movement, which also names any vacant site, and a distance from the defect is from the nearest of that site and its H. r²SCAN and LAK are meta-GGAs, and HSE06 is a screened hybrid. A quadrupole coupling, as NMR sees it, is C_Q = eQV_zz/h, where V_zz is the largest principal value in size of the electric field gradient at the nucleus, with the atoms at rest and no spin. η is that tensor's asymmetry, from 0 to 1, and near 1 the sign of C_Q means little. Q is 2.85783 for ²H, −25.58 for ¹⁷O, 772 for ¹¹⁵In, 107 for ⁷¹Ga and 122 for ⁶⁷Zn, in mb (Pyykkö, Mol. Phys. 116, 1328, 2018), the last good to 8%. The cores are frozen, so their polarisation is left out. The atoms described are any H, any hydroxyl's O, the nearest metal to any H on metal and, where electrons are trapped, the nearby metal or pair of metals whose spheres gain most s electrons in r²SCAN. Beside an H, those must also match the metals that hold the electrons in our DFT code. If that leaves no O or no metal, the most changed one is added, which is that within 4 Å whose 1s level the defect moves most, up or down. In, Ga and Zn count as bonded to O within 2.65, 2.35 and 2.5 Å, and to H within 2.45, 2.2 and 2.25, and H to O within 1.3.", "film's_making": "The film is modelled by 8 cubic, periodic and stoichiometric cells of 180 atoms, with no surface and no hydrogen of their own. A learned potential cooled each from a melt, at 10 K/ps from 1,900 to 700 K, at no pressure. r²SCAN relaxed the cells to zero pressure, though a cube keeps a shear stress of about 1 GPa, and aged them: it put a vacancy (neutral, and +2) or a proton at each O, or a hydride beside each metal atom, relaxed, undid that and relaxed again, and kept any form that was over 0.04 eV lower with no O–O or metal–metal bond. A wider search can still find lower ones. A sputtered or ALD film isn't made so, and its structure may differ.", "known_errors": "Against PySCF's r²SCAN with all electrons in 11 small molecules, the gradients at In, Ga and Zn were on average 10 to 12% too small with the usual potentials, and 2 to 4% with semicore ones, which free the next s and p shells. With either they were about 4% too small at O, and 3% too large at H. In four cells of amorphous InGaZnO₄, semicore potentials raised In's by 10%, Ga's by 9% and Zn's by 4%. No value here is corrected for that. In five defects' cells with the usual potentials, a cutoff of 600 eV or four k-points moved an element's in r²SCAN by under 1% on average. No larger cell was tried, and no second code has repeated a film.", "lab_check": "Against seven measured couplings of Zn, Ga and O in crystalline oxides and hydroxides, r²SCAN's median miss was 20%, which misses our bar of 15%, LAK's 20% and HSE06's 18%. r²SCAN's were 20 to 26% too small at three Ga, 43% at the one Zn, and up to 17% too large at three O. With semicore potentials, which we tried afterwards, its median miss was 18%. We found none at In or H, or in a film.", "series": "Quadrupole couplings: added H atoms in amorphous In–Ga oxide (In:Ga = 1:5)", "cell": {"name": "cell 1, site 81", "atoms_with_no_defect": "In12 Ga60 O108", "side_Å": 12.97, "film's_density_g/cm³": 5.5}, "charge": "−1", "hydrogen_is": "H on metal", "atoms_within_4_Å_of_the_defect_or_described_below,_by_their_numbers_in_this_cell,_xyz_in_Å": "H 180: 0.00 0.00 0.00; Ga 23: -1.35 0.77 0.57; In 6: -0.39 -1.78 -1.39; O 81: -2.19 -0.35 -0.98; Ga 62: 1.39 0.82 1.87; O 91: 1.93 -0.89 1.28; O 154: 2.09 1.37 -0.12; O 105: -1.23 -0.18 2.23; O 78: -0.10 -0.05 -2.64; O 178: -1.29 2.14 -0.92; O 145: 0.09 2.17 1.60; O 167: -0.04 -2.79 0.41; In 9: 2.69 -0.53 -0.71; In 8: 0.74 2.91 -0.62; Ga 60: -1.67 0.94 -2.43; Ga 18: 1.06 -2.37 1.78; O 146: 1.69 -1.96 -1.83; O 134: -3.11 1.45 0.93; Ga 54: -2.40 -1.53 2.66; O 162: -2.42 -2.99 -0.99; O 73: 1.48 0.25 3.70; Ga 45: -3.60 -1.56 -0.77", "about_this_form": ["This form came from a search for H on metal, which usually isn't the lowest at this charge: in r²SCAN a hydroxyl beside a metal–metal bond is often lower."], "nuclei": [{"nucleus": "²H of atom 180", "is": "an H on metal", "neighbours_(and_how_many_O_each_metal_has)": "Ga at 1.66 Å (5 O), In at 2.29 Å (6 O); nearest O at 2.43 and 2.48 Å", "C_Q_MHz": {"r²SCAN": 0.051, "LAK": 0.053, "HSE06": 0.053}, "η": {"r²SCAN": 0.39, "LAK": 0.4, "HSE06": 0.38}}, {"nucleus": "¹⁷O of atom 81", "is": "the most changed O within 4 Å", "neighbours_(and_how_many_O_each_metal_has)": "Ga at 1.87 Å (4 O), Ga at 2.01 Å (5 O), Ga at 2.09 Å (5 O), In at 2.34 Å (6 O)", "from_the_defect_Å": 2.43, "in_the_perfect_film": "Ga at 1.91 Å (4 O), Ga at 2.06 Å (5 O), Ga at 2.07 Å (5 O), In at 2.33 Å (6 O)", "moved_from_there_Å": 0.3, "in_the_perfect_film_in_r²SCAN": {"C_Q_MHz": -1.99, "η": 0.32}, "C_Q_MHz": {"r²SCAN": -2.3, "LAK": -2.18, "HSE06": -2.38}, "η": {"r²SCAN": 0.19, "LAK": 0.2, "HSE06": 0.14}}, {"nucleus": "⁷¹Ga of atom 23", "is": "the nearest metal to an H on metal", "neighbours": "O at 1.91, 1.92, 2.02, 2.09 and 2.25 Å; H at 1.66 Å; nearest metal Ga at 3.02 Å", "from_the_defect_Å": 1.66, "in_the_perfect_film": "O at 1.85, 1.85, 1.94, 2.06 and 2.07 Å; nearest metal Ga at 3.07 Å", "moved_from_there_Å": 0.29, "in_the_perfect_film_in_r²SCAN": {"C_Q_MHz": -21.8, "η": 0.87}, "C_Q_MHz": {"r²SCAN": 29.9, "LAK": 30.4, "HSE06": 30.7}, "η": {"r²SCAN": 0.59, "LAK": 0.6, "HSE06": 0.59}}], "other_atoms_within_4_Å": {"columns": "the atom (and its neighbours), its distance from the defect in Å, C_Q in MHz in the perfect film in r²SCAN, the same here in r²SCAN, LAK and HSE06, and η here in r²SCAN", "rows": ["In 6 (6 O and 1 H, was 6 O) 2.29 162 186 186 194 0.72", "Ga 62 (5 O) 2.47 13.7 -13.5 -13.7 -14.0 0.63", "O 91 (InGa2) 2.48 5.18 5.32 5.05 5.48 0.26", "O 154 (In2Ga2) 2.50 3.26 2.59 2.38 2.76 0.47", "O 105 (InGa2) 2.55 -3.43 3.70 3.52 3.81 0.44", "O 78 (InGa2) 2.64 3.76 4.07 3.75 4.26 0.42", "O 178 (In2Ga2) 2.66 -1.52 -2.36 -2.19 -2.52 0.48", "O 145 (In2Ga2) 2.69 3.99 3.52 3.39 3.67 0.45", "O 167 (In2Ga) 2.82 4.91 5.10 4.64 5.40 0.56", "In 9 (5 O) 2.83 322 320 315 336 0.29", "In 8 (6 O) 3.06 -167 -156 -156 -163 0.87", "Ga 60 (5 O) 3.10 12.2 11.0 11.1 11.2 0.22", "Ga 18 (4 O) 3.14 23.0 25.5 25.7 26.5 0.36", "O 146 (In2Ga) 3.17 5.76 5.84 5.44 6.07 0.55", "O 134 (InGa2) 3.55 5.15 5.12 4.74 5.34 0.25", "Ga 54 (4 O, was 5 O) 3.90 -26.8 -27.6 -27.9 -28.7 0.40", "O 162 (In2Ga2) 3.97 -3.20 -3.00 -2.83 -3.10 0.86", "O 73 (InGa2) 4.00 4.09 4.28 3.99 4.42 0.51", "Ga 45 (4 O) 4.00 12.3 9.9 10.0 10.2 0.39"]}, "run_times": ["r²SCAN ground state, with core levels and field gradients, in VASP, 2 runs (180 to 181 atoms): 590 to 727 s each on 16 vCPUs (Intel Xeon).", "LAK ground state, with core levels and field gradients, in VASP (181 atoms): 979 s on 16 vCPUs (AMD EPYC).", "HSE06 ground state, with core levels and field gradients, in VASP (181 atoms): 2,243 s on 16 vCPUs (AMD EPYC)."]}